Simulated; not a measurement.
{"formula": "Rb3SiF7", "space_group": "P4/mbm", "property": "elastic stiffness", "method": {"name": "r²SCAN, from the stresses under strains of about 1% with the atoms relaxed, at 0 K", "program": "dft", "known_error": "In our tests of r²SCAN on semiconductors and insulators without moments, the bulk modulus was typically 6% from the measured one (167 crystals), and the shear modulus 4%, mostly too high (57)."}, "notes": ["The constants are the independent ones, in Voigt's notation, with x along a and y in the plane of a and b.", "The first three moduli are a polycrystal's, as Hill's means of Reuss's and Voigt's bounds, and they give the sound speeds and the Debye temperature. The hydrostatic bulk modulus is a single crystal's, in the limit of zero pressure. The minimum conductivity is Cahill's estimate of what vibrations alone would carry in the same solid fully disordered, at high temperature, and isn't the crystal's.", "An elastically stable crystal can still have unstable vibrations.", "The remaining notes are on the crystal's structure and ground state.", "The gap of a halide in r²SCAN is typically 25 to 35% too narrow, by our tests."], "structure": {"cell": {"a": 7.882, "c": 5.816}, "sites": [["Rb", "2a", 0, 0, 0], ["Rb", "4h", 0.1926, 0.6926, 0.5], ["Si", "2d", 0, 0.5, 0], ["F", "2b", 0, 0, 0.5], ["F", "4g", 0.1519, 0.6519, 0], ["F", "8k", 0.3929, 0.8929, 0.2076]], "relaxed_in": "r²SCAN", "starting_structure": "a measured one from the Crystallography Open Database"}, "values": {"bulk_modulus_GPa": 31.9, "shear_modulus_GPa": 15.1, "young_modulus_GPa": 39.2, "poisson_ratio": 0.3, "elastically_stable": true, "elastic_constants_GPa": {"C11": 39.2, "C12": 28.3, "C13": 23.0, "C33": 63.6, "C44": 21.3, "C66": 21.0}, "density_g_per_cm3": 3.84, "hydrostatic_bulk_modulus_GPa": 31.5, "bulk_modulus_bounds_GPa": [31.5, 32.3], "shear_modulus_bounds_GPa": [13.1, 17.2], "universal_anisotropy_index": 1.6, "bulk_over_shear_modulus": 2.11, "young_moduli_along_x_y_z_GPa": [18.0, 18.0, 47.9], "linear_compressibilities_along_x_y_z_per_TPa": [12.6, 12.6, 6.65], "longitudinal_sound_speed_km_per_s": 3.68, "transverse_sound_speed_km_per_s": 1.99, "mean_sound_speed_km_per_s": 2.22, "debye_temperature_K": 260, "minimum_lattice_thermal_conductivity_W_per_m_K": 0.66}, "ground_state": {"method": "r²SCAN", "program": "dft", "energy_above_hull_meV_per_atom": 0, "magnetic_order": "none"}, "run_times": {"this_property": ["r²SCAN relaxation in a fixed cell for the elastic constants, 5 runs (22 atoms, 48 k-points): from 10 s (4 steps) to 15 s (3 steps) on 16 vCPUs (AMD EPYC), summing to 62 s."]}}